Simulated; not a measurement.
{"formula": "RaSr2P2", "space_group": "P-3m1", "property": "electric field gradients and quadrupole couplings", "method": {"name": "r²SCAN+rVV10", "program": "dft", "known_error": "In our tests on 74 crystals, 83 quadrupole couplings of various elements lay typically 10% from the measured ones, and within 25% four times in five, though small ones can be far off."}, "notes": ["The gradients are for atoms at rest. Vzz is the tensor's principal value of largest size. A coupling is the size of eQVzz/h, for the isotope's tabulated quadrupole moment Q (Stone, IAEA, INDC(NDS)-0833, 2021).", "We haven't compared a gradient at Ra with measurement, so the known error doesn't cover it.", "The values leave out spin–orbit coupling.", "The remaining notes are on the crystal's structure and ground state.", "Nearly all the compounds of Ra from which the hull is built are copies of like elements' compounds, so a missing competing phase is likelier than usual.", "The gap in r²SCAN+rVV10 is typically 20 to 30% too narrow, by our tests."], "values": {"sites": {"Ra": {"Vzz_1e21_V_per_m2": 1.0, "asymmetry": 0.0}, "Sr": {"Vzz_1e21_V_per_m2": 4.21, "asymmetry": 0.0, "Vzz_axis": "along c (towards a neighbouring P)", "isotope": "87Sr", "quadrupole_coupling_size_MHz": 31.0, "highest_NQR_line_MHz": 5.17}, "P": {"Vzz_1e21_V_per_m2": 0.82, "asymmetry": 0.0}}}, "structure": {"cell": {"a": 5.024, "c": 8.044}, "sites": [["Ra", "1a", 0, 0, 0], ["Sr", "2d", "1/3", "2/3", 0.3556], ["P", "2d", "1/3", "2/3", 0.7481]], "relaxed_in": "r²SCAN+rVV10", "starting_structure": "a guess, made by putting other elements into another crystal's structure, with its cell estimated from like compounds, by learned potentials and a fit to DFT's volumes"}, "ground_state": {"method": "r²SCAN+rVV10", "program": "dft", "energy_above_hull_meV_per_atom": 0, "magnetic_order": "none"}, "run_times": {"this_property": ["r²SCAN+rVV10 single point with electric field gradients (5 atoms, 288 k-points): 16 s on 4 vCPUs (Intel Xeon)."]}}